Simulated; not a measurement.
{"property": "capture of carriers at a defect's level", "host": "zinc-blende ZnTe", "formula": "ZnTe", "space_group": "F-43m", "defect": "Ti on a site of Zn", "symbol": "Ti_Zn", "level": "(+1/0)", "series": ["Capture at the levels of Ti_Zn in zinc-blende ZnTe", "Capture at the (+1/0) level of Ti_Zn in zinc-blende ZnTe, alone and with a neighbouring defect", "Capture at the (+1/0) level of defects on a site of Zn in zinc-blende ZnTe", "Capture at the (+1/0) level of Ti on a cation's site, in several hosts"], "method": "Every value is calculated by DFT, and not measured, in our plane-wave PAW DFT code. Each is under its method's name: the screened hybrid HSE06; DD-r²SCAN, which is r²SCAN with a share of 1/ε∞ = 0.127 of unscreened exact exchange; the middle-range hybrid HISS; or plain r²SCAN, whose gap is too narrow. The cell has 216 sites, on r²SCAN's lattice, with one mean-value k-point and smooth cutoffs centred on 330 eV (HSE06 and HISS) and 540 eV (DD-r²SCAN and r²SCAN). The defect's runs and the band edges take large frozen cores for Te. Each charge's start came from a search of many sites, shapes and spins in r²SCAN and HSE06. HSE06 relaxed those starts. To find two states that a downhill path joins, one charge's structure is then given the other charge and relaxed. Each method relaxed both states at those spins, and followed each along the line through the minima, with closed shells kept unpolarised. Lower electronic states were searched for at both minima's structures, and not at the other points. The points take a looser SCF tolerance than the default, which moved a test's energy by under 0.2 meV. Where the carrier leaves its orbital on the defect, the difference of the two curves is extended as a straight line. Levels have Kumagai and Oba's correction (Phys. Rev. B 89, 195205), and count from that method's own band edges. The ions beyond the cell are added, as a second vibration that a point charge displaces, to the relaxation energies, Huang–Rhys factors, light, barriers and cross-sections. Cross-sections follow Alkauskas, Yan and Van de Walle (Phys. Rev. B 90, 075202), on each method's anharmonic curves. All take HSE06's electron–phonon coupling with the bands within 26 meV of the edge, uncorrected for the cell's charge, and a point charge's Sommerfeld factor at HSE06's harmonic mean mass. That analysis is by our own code. There is no spin–orbit coupling, dispersion term, vibrational entropy or narrowing of the gap by vibrations.", "lab_check": {"result": "This kind missed most of the marks that were set before it was compared with measurements. Only its levels passed. The figures are HSE06's, mostly for Si, Ge and GaN, and no gate oxide or silicon nitride was checked.", "levels": "Passed in HSE06 and DD-r²SCAN, and missed in the other two. 55 of 57 were found, and missed by 0.13 eV on average (10% of the gap), and by up to 0.67. DD-r²SCAN's missed by 0.13, HISS's by 0.18 and r²SCAN's by 0.28. Differences within a host missed by 0.14 eV, which is 90% of their mean size, though those over 0.2 eV had the right sign in 93% of pairs. The only three in oxides (Ga₂O₃ and ZnO) were all about 0.4 eV too shallow (34 to 71% of their depth). HSE06's gaps of GaN and AlN are 8% too narrow, and the other hybrids' 5 to 16% too wide. Oxides' gaps may be further off.", "relaxation_energies": "Missed. 20 were too large by 0.17 eV on average (53% of the measured mean), as an offset and not a factor, and the other hybrids' were larger still. In GaN about 0.07 eV of that comes from how the measured ones are defined. Changes within a host were good to 28%, and those over 0.1 eV had the right sign in 96% of pairs. Ten phonon energies were 37% too low, largely as they leave out the ions beyond the cell.", "light": "Missed. All 16 energies were too low, by 0.45 eV on average (17%; DD-r²SCAN's missed by 12% and HISS's by 11%) and by up to 1.3 in ZnO, though changes over 0.2 eV within a host all had the right sign. Ten widths in GaN were within 11% on average, but their order was unreliable.", "cross_sections": "Missed badly. 30 of 44 got a value. The 16 that release under three times their relaxation energy were off by a median factor of 10, and by up to 10⁵. The other 14 were off by a median factor of about 6,000, and by up to 10¹⁰ or more, nearly all too low, as were all 7 at attractive centres.", "barriers": "Missed. The cross-sections' own had a value for only 11, which missed by 0.02 eV on average, or as much as their size. Of the 16 classical barriers on the curves, 8 were under 0.1 eV, and the rest were 0.12 to 2.3 eV. So a high barrier or a small cross-section here doesn't show that the real capture is slow."}, "known_error": "A random sample, of 69 levels of 25 defects, was repeated in HSE06 in a cell about twice as large, at one k-point. In gaps over 2 eV the levels moved by 0.3% of the gap on average, the relaxation energies by 1.5% of their mean and the barriers by 5% of theirs. In narrower gaps those were 1.3%, 7% and 27%, the last mostly in a few cases. Cross-sections typically moved under twofold, but at worst by over 10⁵ (in Ge). By the later, fuller set of those repeats, about one in nine distances between the minima, and one in seven Huang–Rhys factors, moved by 10% or more. Searching 26 crossings in all coordinates changed their barriers by about 20% of their mean, and lowered 5 by over 0.1 eV. In a small cell, VASP's HSE06 repeated 172 sums of the two relaxation energies to 0.3% of their mean in the wider gaps, and to 0.5% in the narrower. In one more it ended in another electronic state, and was 55% higher. A barrier that rests on an extended curve is rough. Searching 47 defects again, with three times the random moves, found a state that was over 0.1 eV lower at 5 of their 154 stable charges (3%), all in oxides.", "definitions": "Q is the mass-weighted distance along the straight line from the higher charge's minimum (x = 0) to the lower's (x = 1). A charge's relaxation energy is its energy at the other's structure above its own minimum. Its phonon energy is from the cell's curvature along Q about that minimum, and its Huang–Rhys factor counts the phonons in its relaxation. A barrier on the curves is the least classical energy at which the two states meet, with the carrier at its band's edge. Tunnelling or a crossing off the line can make a real activation energy far lower, and a repulsive centre's field adds to it. Marcus's is (released − λ)²/4λ, for the mean relaxation energy λ, where the two are within twofold. A capture is inverted if it releases more than the final charge's relaxation energy. Light's energies are vertical ones, between the level and that band's edge. They're given where they lie in the gap and both charges keep the carrier on the defect, and don't show that it glows. A width is at half height, for a Gaussian. It takes one vibration along the line for all those in the cell, and so is narrower than they would give wherever soft and stiff ones both take part. A cross-section is for direct capture by many phonons alone, into one final structure, and is the coefficient over √(3kT/m), with the density-of-states mass. It leaves out capture through excited or hydrogen-like states, other vibrations, Auger capture and light, so a real one can be far larger. The carrier is taken to be in its band, though many oxides trap holes by themselves. A host's atom between the sites, with an empty site beside it, has sometimes just swung aside by about 1 Å, with its bonds whole. A small v is a vacancy.", "band_gap_eV": {"HSE06": 2.24, "DD-r²SCAN": 2.49, "HISS": 2.63, "r²SCAN": 1.8}, "level_above_valence_band_eV": {"HSE06": 0.64, "DD-r²SCAN": 0.68, "HISS": 0.52, "r²SCAN": 0.53}, "distance_between_the_minima_u½Å": {"HSE06": 2.36, "DD-r²SCAN": 2.35, "HISS": 2.55, "r²SCAN": 2.08}, "longest_move_of_an_atom_Å": {"HSE06": 0.08, "DD-r²SCAN": 0.07, "HISS": 0.08, "r²SCAN": 0.06}, "part_of_each_relaxation_energy_from_ions_beyond_the_cell_eV": 0.04, "states": [{"charge": 1, "net_spin_μB": 1, "structure_in_HSE06": "One Ti lies on a 4-fold site of Zn, with 4 Te at 2.70 Å.", "relaxation_energy_eV": {"HSE06": 0.2, "DD-r²SCAN": 0.2, "HISS": 0.24, "r²SCAN": 0.17}, "phonon_energy_meV": {"HSE06": 16, "DD-r²SCAN": 16, "HISS": 16, "r²SCAN": 16}, "Huang_Rhys_factor": {"HSE06": 12.0, "DD-r²SCAN": 12.0, "HISS": 14.0, "r²SCAN": 9.7}}, {"charge": 0, "net_spin_μB": 2, "structure_in_HSE06": "One Ti lies on a 4-fold site of Zn, with 4 Te at 2.76 to 2.77 Å.", "relaxation_energy_eV": {"HSE06": 0.21, "DD-r²SCAN": 0.21, "HISS": 0.24, "r²SCAN": 0.17}, "phonon_energy_meV": {"HSE06": 16, "DD-r²SCAN": 16, "HISS": 16, "r²SCAN": 16}, "Huang_Rhys_factor": {"HSE06": 12.0, "DD-r²SCAN": 12.0, "HISS": 14.0, "r²SCAN": 9.6}}], "electron_capture": {"reaction": "Ti_Zn(+1) + e⁻ → Ti_Zn(0)", "centre": "attractive", "energy_released_eV": {"HSE06": 1.6, "DD-r²SCAN": 1.81, "HISS": 2.11, "r²SCAN": 1.27}, "barrier_on_the_curves_eV": {"HSE06": "over 2.5", "DD-r²SCAN": "over 2.5", "HISS": "over 2.5"}, "Marcus's_barrier_eV": {"HSE06": 2.37, "DD-r²SCAN": "over 2.5", "HISS": "over 2.5", "r²SCAN": 1.81}, "emitted_light_eV": {"HSE06": 1.4, "DD-r²SCAN": 1.6, "HISS": 1.87, "r²SCAN": 1.1}, "its_width_at_0_K_eV": {"HSE06": 0.14, "DD-r²SCAN": 0.14, "HISS": 0.16, "r²SCAN": 0.13}, "absorbed_light_that_frees_the_carrier_eV": {"HSE06": 1.81, "DD-r²SCAN": 2.01, "HISS": 2.35, "r²SCAN": 1.44}, "doubts_on_the_cross_section": "In HSE06 the capture releases over three times its relaxation energy, where one vibration gives far too little, and other routes usually take over. The coupling is that of one of several orbitals of nearly the same energy, so the carrier's own may differ. An attractive centre often captures much faster through its hydrogen-like states.", "direct_multiphonon_cross_section_at_300_K_cm²": {"HSE06": "under 1e-24", "DD-r²SCAN": "under 1e-24", "HISS": "under 1e-24", "r²SCAN": "under 1e-24"}, "in_HSE06": {"coupling_eV_per_u½Å": 0.002, "coupling_taken_at": "Ti_Zn(0)", "Sommerfeld_factor_at_300_K": 5.4}}, "hole_capture": {"reaction": "Ti_Zn(0) + h⁺ → Ti_Zn(+1)", "centre": "neutral", "energy_released_eV": {"HSE06": 0.64, "DD-r²SCAN": 0.68, "HISS": 0.52, "r²SCAN": 0.53}, "barrier_rests_on_an_extended_curve_in": "r²SCAN", "barrier_on_the_curves_eV": {"HISS": 0.09}, "Marcus's_barrier_eV": {"HSE06": 0.23, "DD-r²SCAN": 0.27, "HISS": 0.08, "r²SCAN": 0.2}, "emitted_light_eV": {"HSE06": 0.44, "DD-r²SCAN": 0.48, "HISS": 0.28, "r²SCAN": 0.36}, "its_width_at_0_K_eV": {"HSE06": 0.14, "DD-r²SCAN": 0.14, "HISS": 0.15, "r²SCAN": 0.13}, "absorbed_light_that_frees_the_carrier_eV": {"HSE06": 0.85, "DD-r²SCAN": 0.89, "HISS": 0.77, "r²SCAN": 0.7}, "doubts_on_the_cross_section": "In HSE06 the capture releases over three times its relaxation energy, where one vibration gives far too little, and other routes usually take over. The coupling along the line is very weak, as it is where symmetry forbids it, so other vibrations, or a band just past the edge, may carry the capture.", "direct_multiphonon_cross_section_at_300_K_cm²": {"HSE06": 1.7e-23, "DD-r²SCAN": 3.3e-24, "HISS": 2.2e-21, "r²SCAN": 4.4e-23}, "its_range_among_the_hybrids_in_decades": 2.8, "in_HSE06": {"coupling_eV_per_u½Å": 0.0, "coupling_taken_at": "Ti_Zn(+1)", "Sommerfeld_factor_at_300_K": 1.0, "coefficient_at_300_K_cm³_per_s": 2.3e-16, "cross_section_cm²": {"150 K": "under 1e-24", "450 K": 1.2e-22}, "its_activation_energy_near_300_K_eV": 0.14}}, "agreement_between_methods": {"the_level_lies": {"in the gap's lower half": "HSE06, DD-r²SCAN, HISS and r²SCAN"}, "the_lower_barrier_on_the_curves_is": {"the hole's": "HSE06, DD-r²SCAN, HISS and r²SCAN"}, "the_electron's_capture_is": {"inverted": "HSE06, DD-r²SCAN, HISS and r²SCAN"}, "the_hole's_capture_is": {"inverted": "HSE06, DD-r²SCAN, HISS and r²SCAN"}, "range_of_λ_among_the_hybrids_as_percent_of_its_mean": 16}, "atoms_in_HSE06": {"orbital_that_takes_the_carrier": "By Löwdin's projections at x = 0.5 and one k-point, which can make like atoms differ, it has 86% on Ti1 (mostly d), and 0% on the half of the atoms that is furthest from the defect.", "bonds_and_near_distances_that_change_most_Å_from_+1_to_0": ["Zn4–Te4 2.713 → 2.643", "Zn1–Te1 2.713 → 2.642", "Zn3–Te3 2.713 → 2.643", "Zn2–Te2 2.713 → 2.643", "Te4–Ti1 2.700 → 2.766", "Te1–Ti1 2.698 → 2.764"], "columns": "atom | place at x = 0, in Å from the defect's middle | move to x = 1, in Å | moments at x = 0 and 1, in μB | Bader charges likewise", "nearest_atoms": ["Ti1 | 0.00 0.00 0.00 | 0.00 0.00 0.00 | 0.98 1.75 | 1.50 1.26", "Te1 | -1.59 -1.54 1.54 | -0.01 -0.05 0.05 | 0.00 0.04 | -0.79 -0.79", "Te2 | 1.58 1.55 1.54 | 0.01 0.05 0.05 | 0.00 0.04 | -0.79 -0.80", "Te3 | 1.58 -1.54 -1.55 | 0.01 -0.05 -0.05 | 0.00 0.04 | -0.79 -0.80", "Te4 | -1.58 1.55 -1.55 | -0.02 0.05 -0.05 | 0.00 0.04 | -0.79 -0.80", "Zn1 | 0.03 -3.08 3.08 | -0.03 0.00 0.00 | 0.00 0.01 | 0.64 0.64", "Zn2 | -0.04 3.09 3.08 | 0.04 0.00 0.00 | 0.00 0.01 | 0.64 0.64", "Zn3 | -0.04 -3.08 -3.09 | 0.04 0.00 0.00 | 0.00 0.01 | 0.64 0.64", "Zn4 | 0.03 3.09 -3.09 | -0.03 0.00 0.00 | 0.00 0.01 | 0.64 0.64"]}, "curves_in_HSE06": {"columns": "x | Q in u½Å | the cell's energy in eV above its own minimum, of Ti_Zn(+1) | of Ti_Zn(0). Brackets mark a point that the curve leaves out, as one charge's electrons are changing their state there or before it, and a dash one that wasn't obtained.", "points": ["-3.90 | -9.20 | 2.609 | 4.023", "-2.88 | -6.79 | 1.405 | 2.526", "-1.89 | -4.46 | 0.602 | 1.411", "-0.91 | -2.15 | 0.140 | 0.623", "0.00 | 0.00 | 0.000 | 0.172", "0.25 | 0.59 | 0.010 | 0.097", "0.50 | 1.18 | 0.042 | 0.043", "0.75 | 1.77 | 0.094 | 0.011", "1.00 | 2.36 | 0.168 | 0.000", "1.90 | 4.47 | 0.609 | 0.143", "2.83 | 6.67 | 1.371 | 0.608", "3.75 | 8.84 | (2.390) | 1.411", "4.70 | 11.07 | – | 2.614"]}, "host_crystal": {"primitive_cell_Å": ["3.0570 -3.0570 0.0000", "-3.0570 0.0000 -3.0570", "3.0570 3.0570 0.0000"], "supercell_matrix": [[-3, -6, -3], [-3, 0, 3], [-3, 0, -3]], "nearest_image_Å": 18.3, "means_over_directions_in_r²SCAN": {"optical_permittivity": 7.84, "static_permittivity": 10.5, "mean_longitudinal_optical_phonon_meV": 25}, "masses_of_one_band_and_valley_in_HSE06": {"electron": {"density_of_states": 0.12, "harmonic_mean": 0.12}, "hole": {"density_of_states": 0.73, "harmonic_mean": 0.23}}}, "run_times": ["HSE06 relaxation and search for lower electronic states in our DFT code, 3 runs (216 atoms): 45 to 122 s each on one H100.", "HSE06 in our DFT code: both charges' relaxations, the points of both curves, and the searches for lower electronic states (216 atoms): 580 s on one H100.", "HSE06 relaxation of the perfect supercell, and band edges in the primitive cell, in our DFT code (216 atoms): 14 s on one H100.", "HSE06 electron–phonon couplings with the band edges in our DFT code (216 atoms): 470 s on one H100.", "DD-r²SCAN in our DFT code: both charges' relaxations, the points of both curves, and the searches for lower electronic states (216 atoms): 1,390 s on one H100.", "DD-r²SCAN relaxation of the perfect supercell, and band edges in the primitive cell, in our DFT code (216 atoms): 34 s on one H100.", "HISS in our DFT code: both charges' relaxations, the points of both curves, and the searches for lower electronic states (216 atoms): 665 s on one H100.", "HISS relaxation of the perfect supercell, and band edges in the primitive cell, in our DFT code (216 atoms): 26 s on one H100.", "r²SCAN in our DFT code: both charges' relaxations, the points of both curves, and the searches for lower electronic states (216 atoms): 8,191 s on 32 vCPUs (Intel Xeon 6975P-C).", "r²SCAN relaxation of the perfect supercell, and band edges in the primitive cell, in our DFT code (216 atoms): 102 s on 32 vCPUs (AMD EPYC 9755)."]}